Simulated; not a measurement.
{"material": "amorphous SiO₂/largely crystalline HfO₂ with an oxide layer of 75% Al and 25% Ho", "family": "dipole layers between amorphous silica and largely crystalline hafnia", "design": {"dopant": "Al", "codopant": "Ho", "share": 25}, "added_cations_1e14_per_cm2": {"Al": 5.44, "Ho": 1.81}, "method": "Learned potentials made this structure. NEP89 quenched the two films, and PET-MAD relaxed them, and then, with every mass set to 25 u, melted the middle of the stack at 5000 K, held it at 3200 K for 4.5 ps, cooled it to 1400 K in 9 ps and then to 100 K, and relaxed it. r²SCAN in our DFT code at 500 eV (PAW, Γ point, dipole correction) then relaxed it for up to 12 steps, towards 0.12 eV/Å. Atoms tagged 0 stayed where the potentials put them, and those tagged 2 moved as one body. The undoped stacks' and crystalline oxides' values were calculated beforehand in our DFT code, with the same PAW files. A threshold shift is the vacuum step of a blank, which is the same stack with a layer of HfO₂, less this stack's. The learned potential is poor for open 4f shells, so it melted Y in place of Ho, and only the DFT relaxation tells the two apart. There Ho is trivalent, with its 4f electrons held in the core, so their levels are left out of the gap.", "check_against_measurements": "This method missed its check: for six elements, differences between mean shifts were 0.32 V off, where 0.25 was allowed and predicting no change gives 0.44. That supports a large change's direction, and not its size. The other quantities are unchecked. Measured with Al alone, in other stacks: +40 mV for each 10¹⁴/cm² (Suarez-Segovia et al., IEEE Electron Device Letters), and +0.12 V for 0.56 nm of its oxide (Zheng et al., IEEE Transactions on Electron Devices, 2022). No measured shift was compared for Ho.", "limits": "There is no silicon channel, gate metal or fixed charge, and the layer was put at the interface by hand. The potentials have no explicit long-range electrostatics. PET-MAD's energies favour large dipoles more than r²SCAN's do, so it probably exaggerates differences between layers. The slab's free faces can set its gap. The melt's height is fixed by an assumed volume for each oxide, which the added thickness mostly repeats.", "note": "This is one small glass. Its step scatters from glass to glass by 0.6 to 1.2 V, depending on the layer, so only the mean of many is a prediction. A state's shares are as our DFT code divides it among the atoms, and another division would give other shares.", "caution": "Some of these results are doubtful; see the notes after them.", "zero_of_the_shifts": "The blank only adds HfO₂ to HfO₂, which should shift nothing, yet its vacuum step lies 0.26 ± 0.05 V from that of the stack with no layer, for an unknown cause. So the zero of these shifts is unsure by about that much, and those from the blank were mostly more negative than the measured ones.", "threshold_shift_of_all_cells_V": {"mean": 0.084, "standard_error": 0.072, "cells": 127, "mean_from_the_stack_with_no_layer": 0.348}, "r2SCAN": {"vacuum_step_hafnia_less_silica_eV": -2.205, "slab_gap_eV": 4.112, "highest_filled_state_shares": {"O": 0.95, "Si": 0.02, "Hf": 0.0, "Al": 0.01, "Ho": 0.02}, "lowest_empty_state_shares": {"O": 0.39, "Si": 0.0, "Hf": 0.61, "Al": 0.0, "Ho": 0.0}, "threshold_shift_V": 0.525, "largest_force_left_eV_per_angstrom": 0.094, "dopants": {"Al": {"effective_coordination_number": 3.9, "oxygen_bond_angstrom": 1.764, "share_of_its_oxygens_on_Si": 0.6, "share_of_its_oxygens_on_Hf": 0.35}, "Ho": {"effective_coordination_number": 4.69, "oxygen_bond_angstrom": 2.216, "share_of_its_oxygens_on_Si": 0.91, "share_of_its_oxygens_on_Hf": 0.18}}, "Si_O_Si_bridges": 38, "oxygens_on_one_Si": 20, "O_O_bonds": 0}, "structure_from_the_learned_potentials": {"cell_angstrom": [10.5, 10.5, 29.0], "elements": "O O Si O O Si O Si Si O O O Si O O O O O O O O O O Si O O O O O Si Si O Si Si O O O O Si O O O O Si Si O Si Si Si O O Si Si O Si O O O Si O O O Si O Si O O Si O O O Si O O Hf O O O Hf O Hf O O O O O O Hf O O Hf O O O O O Hf O Hf O Hf O Hf O Hf Hf O Hf Hf Hf O Hf O O Hf O O Hf O Hf O Hf O O O O O O O O Hf Hf O Hf O O O O Hf O Hf O O O O Al O O Ho O O Al Al O Al O Al O O Al O O Ho O", "tags": "10111001000001111011110001100110010111100010001010000010110100100001101012122121121112211211112112221122221222212121212211221221111211122221121211111111111111111111", "positions_angstrom": [[7.093, 7.882, 11.858], [4.267, 9.809, 8.931], [2.694, 1.752, 11.752], [6.742, 1.674, 15.262], [9.12, 0.746, 16.019], [1.011, 0.326, 6.884], [6.202, 9.382, 7.011], [7.676, 0.413, 12.031], [4.406, 6.244, 7.353], [1.91, 1.123, 5.783], [3.037, 5.492, 7.744], [6.726, 3.792, 5.323], [10.164, 8.204, 6.771], [1.246, 6.657, 9.972], [8.432, 0.311, 13.475], [2.946, 1.111, 10.273], [8.811, 2.749, 14.241], [7.624, 4.59, 7.741], [2.228, 9.094, 10.398], [6.156, 10.39, 12.397], [3.562, 3.102, 11.98], [1.093, 2.272, 11.634], [8.337, 10.475, 8.002], [10.288, 6.881, 9.313], [7.386, 8.302, 9.05], [1.557, 3.878, 9.462], [8.358, 9.917, 10.942], [5.408, 3.419, 7.605], [9.9, 5.67, 8.307], [2.116, 7.615, 10.977], [9.507, 6.104, 15.451], [10.489, 1.35, 7.59], [3.357, 1.663, 6.309], [0.717, 3.701, 10.869], [8.288, 2.269, 6.67], [9.542, 3.821, 10.884], [1.022, 4.71, 12.108], [2.963, 5.711, 13.581], [7.984, 8.326, 10.6], [9.252, 4.658, 5.819], [2.946, 2.609, 7.59], [0.332, 9.541, 6.158], [3.086, 0.744, 12.933], [2.288, 4.052, 7.919], [7.985, 3.82, 6.351], [8.599, 2.178, 9.305], [8.133, 3.064, 10.523], [4.647, 9.438, 7.39], [2.805, 10.242, 9.456], [0.233, 6.815, 6.136], [1.908, 10.267, 8.108], [6.268, 4.406, 8.594], [8.918, 1.454, 7.908], [4.84, 5.424, 5.987], [3.042, 2.403, 15.815], [10.433, 8.205, 8.386], [3.549, 6.865, 11.229], [6.809, 3.933, 10.061], [7.622, 9.087, 7.665], [9.229, 7.262, 10.481], [4.16, 0.255, 6.537], [5.475, 5.844, 8.561], [8.317, 1.328, 14.743], [4.175, 7.852, 7.143], [10.364, 5.351, 6.775], [8.543, 8.26, 6.612], [1.026, 4.237, 6.918], [4.213, 6.546, 12.698], [5.207, 5.279, 12.779], [4.233, 2.712, 5.393], [7.623, 1.993, 11.636], [5.255, 3.833, 6.008], [8.07, 2.766, 17.67], [6.702, 0.753, 23.616], [6.947, 2.472, 19.548], [6.705, 4.252, 23.626], [1.45, 0.751, 23.617], [8.154, 0.732, 19.39], [2.746, 9.493, 23.248], [0.333, 4.19, 19.999], [7.174, 6.009, 19.66], [9.472, 2.501, 21.857], [5.618, 0.719, 19.957], [2.87, 4.161, 19.674], [5.68, 9.718, 17.811], [9.143, 7.753, 23.669], [6.75, 5.999, 21.665], [4.392, 4.329, 18.305], [5.558, 3.989, 19.999], [6.746, 9.503, 21.659], [1.776, 5.983, 19.547], [1.596, 2.509, 15.202], [0.378, 7.842, 19.962], [5.57, 8.002, 19.958], [6.751, 2.509, 21.663], [4.122, 3.047, 14.726], [9.587, 4.273, 18.176], [1.498, 5.997, 21.665], [2.748, 2.497, 23.25], [6.702, 7.754, 23.618], [6.972, 9.508, 19.5], [8.159, 4.224, 19.743], [7.998, 9.499, 23.243], [4.218, 9.495, 21.857], [0.084, 0.751, 22.143], [7.999, 2.499, 23.247], [2.876, 7.696, 19.81], [7.999, 6.0, 23.25], [2.747, 5.994, 23.252], [0.084, 7.75, 22.144], [3.892, 7.747, 23.675], [4.25, 0.662, 18.092], [3.896, 4.245, 23.677], [5.58, 2.334, 17.927], [5.333, 7.747, 22.147], [0.382, 0.758, 20.009], [4.221, 5.997, 21.864], [9.576, 0.748, 17.93], [1.45, 7.746, 23.62], [0.087, 4.25, 22.147], [3.755, 0.912, 16.072], [1.692, 9.484, 19.529], [9.143, 0.747, 23.668], [9.47, 9.501, 21.851], [3.19, 6.011, 17.918], [3.891, 0.742, 23.67], [1.501, 2.507, 21.663], [0.232, 9.574, 18.047], [0.188, 2.471, 18.029], [3.092, 2.935, 17.377], [4.344, 7.69, 18.323], [5.338, 4.249, 22.151], [0.249, 5.988, 18.272], [1.564, 2.515, 19.565], [5.96, 4.452, 16.519], [4.223, 2.499, 21.863], [1.497, 9.498, 21.661], [9.146, 4.248, 23.671], [5.332, 0.747, 22.145], [8.148, 5.987, 17.804], [9.636, 7.776, 18.162], [1.454, 4.25, 23.625], [8.171, 7.786, 19.733], [9.471, 6.0, 21.861], [6.347, 9.46, 14.802], [1.282, 6.151, 13.069], [9.958, 7.433, 16.229], [8.072, 9.171, 17.586], [0.154, 3.576, 14.123], [9.841, 4.629, 16.16], [5.577, 5.969, 18.549], [6.24, 8.696, 13.148], [3.997, 4.124, 13.294], [5.836, 7.452, 16.63], [6.668, 2.863, 16.563], [1.354, 7.695, 12.382], [6.824, 5.991, 16.472], [4.715, 7.905, 13.358], [10.468, 5.864, 14.145], [6.665, 8.99, 16.443], [2.852, 0.921, 19.475], [7.924, 6.176, 15.125], [4.876, 0.733, 14.085], [3.159, 9.381, 18.012]]}, "structure_after_r2SCAN": {"cell_angstrom": [10.5, 10.5, 29.0], "elements": "O O Si O O Si O Si Si O O O Si O O O O O O O O O O Si O O O O O Si Si O Si Si O O O O Si O O O O Si Si O Si Si Si O O Si Si O Si O O O Si O O O Si O Si O O Si O O O Si O O Hf O O O Hf O Hf O O O O O O Hf O O Hf O O O O O Hf O Hf O Hf O Hf O Hf Hf O Hf Hf Hf O Hf O O Hf O O Hf O Hf O Hf O O O O O O O O Hf Hf O Hf O O O O Hf O Hf O O O O Al O O Ho O O Al Al O Al O Al O O Al O O Ho O", "tags": "10111001000001111011110001100110010111100010001010000010110100100001101012122121121112211211112112221122221222212121212211221221111211122221121211111111111111111111", "positions_angstrom": [[7.088, 7.853, 11.824], [4.267, 9.809, 8.931], [2.648, 1.72, 11.733], [6.669, 1.645, 15.077], [9.018, 0.672, 15.893], [1.011, 0.326, 6.884], [6.202, 9.382, 7.011], [7.615, 0.378, 11.943], [4.406, 6.244, 7.353], [1.91, 1.123, 5.783], [3.037, 5.492, 7.744], [6.726, 3.792, 5.323], [10.164, 8.204, 6.771], [1.251, 6.656, 9.949], [8.357, 0.226, 13.384], [2.888, 1.122, 10.239], [8.776, 2.679, 14.096], [7.624, 4.59, 7.741], [2.253, 9.085, 10.397], [6.082, 10.362, 12.272], [3.543, 3.043, 11.982], [1.056, 2.27, 11.655], [8.337, 10.475, 8.002], [10.288, 6.881, 9.313], [7.386, 8.302, 9.05], [1.548, 3.853, 9.446], [8.35, 9.896, 10.887], [5.408, 3.419, 7.605], [9.9, 5.67, 8.307], [2.13, 7.601, 10.95], [9.399, 6.033, 15.256], [10.489, 1.35, 7.59], [3.357, 1.663, 6.309], [0.701, 3.681, 10.832], [8.288, 2.269, 6.67], [9.525, 3.791, 10.92], [1.052, 4.714, 12.023], [2.945, 5.668, 13.547], [7.988, 8.304, 10.577], [9.252, 4.658, 5.819], [2.946, 2.609, 7.59], [0.332, 9.541, 6.158], [3.025, 0.671, 12.878], [2.288, 4.052, 7.919], [7.985, 3.82, 6.351], [8.599, 2.178, 9.305], [8.111, 3.054, 10.518], [4.647, 9.438, 7.39], [2.802, 10.236, 9.446], [0.233, 6.815, 6.136], [1.908, 10.267, 8.108], [6.268, 4.406, 8.594], [8.918, 1.454, 7.908], [4.84, 5.424, 5.987], [2.924, 2.304, 15.681], [10.433, 8.205, 8.386], [3.542, 6.802, 11.174], [6.8, 3.937, 10.062], [7.622, 9.087, 7.665], [9.234, 7.245, 10.484], [4.16, 0.255, 6.537], [5.475, 5.844, 8.561], [8.255, 1.279, 14.614], [4.175, 7.852, 7.143], [10.364, 5.351, 6.775], [8.543, 8.26, 6.612], [1.026, 4.237, 6.918], [4.194, 6.487, 12.645], [5.187, 5.224, 12.753], [4.233, 2.712, 5.393], [7.564, 1.961, 11.588], [5.255, 3.833, 6.008], [7.939, 2.72, 17.474], [6.597, 0.678, 23.4], [6.836, 2.407, 19.336], [6.6, 4.177, 23.41], [1.346, 0.676, 23.4], [8.033, 0.666, 19.206], [2.642, 9.418, 23.031], [0.227, 4.109, 19.786], [7.056, 5.943, 19.447], [9.367, 2.425, 21.641], [5.497, 0.652, 19.752], [2.762, 4.111, 19.495], [5.569, 9.661, 17.623], [9.039, 7.677, 23.452], [6.645, 5.924, 21.448], [4.266, 4.262, 18.115], [5.439, 3.896, 19.786], [6.642, 9.427, 21.443], [1.655, 5.917, 19.334], [1.501, 2.469, 15.035], [0.278, 7.761, 19.759], [5.454, 7.948, 19.746], [6.646, 2.434, 21.446], [4.06, 2.99, 14.686], [9.467, 4.19, 17.97], [1.394, 5.922, 21.448], [2.644, 2.421, 23.034], [6.598, 7.678, 23.402], [6.863, 9.433, 19.303], [8.045, 4.162, 19.552], [7.894, 9.424, 23.027], [4.114, 9.42, 21.641], [-0.02, 0.675, 21.927], [7.894, 2.423, 23.031], [2.768, 7.621, 19.607], [7.894, 5.924, 23.033], [2.643, 5.919, 23.036], [-0.021, 7.674, 21.927], [3.787, 7.671, 23.458], [4.135, 0.59, 17.94], [3.792, 4.17, 23.46], [5.458, 2.268, 17.715], [5.228, 7.672, 21.93], [0.262, 0.693, 19.783], [4.116, 5.922, 21.648], [9.489, 0.673, 17.79], [1.346, 7.671, 23.403], [-0.017, 4.175, 21.931], [3.643, 0.818, 15.912], [1.589, 9.416, 19.323], [9.039, 0.672, 23.452], [9.366, 9.426, 21.635], [3.052, 5.933, 17.698], [3.787, 0.666, 23.454], [1.396, 2.431, 21.447], [0.129, 9.488, 17.854], [0.076, 2.405, 17.829], [2.936, 2.791, 17.27], [4.213, 7.61, 18.113], [5.233, 4.174, 21.934], [0.109, 5.916, 18.084], [1.477, 2.458, 19.337], [5.839, 4.414, 16.352], [4.119, 2.424, 21.647], [1.392, 9.422, 21.444], [9.042, 4.172, 23.454], [5.228, 0.672, 21.928], [8.004, 5.916, 17.594], [9.523, 7.706, 17.967], [1.35, 4.174, 23.409], [8.067, 7.704, 19.552], [9.367, 5.924, 21.644], [6.259, 9.437, 14.674], [1.276, 6.131, 13.019], [9.826, 7.367, 16.04], [7.956, 9.09, 17.42], [0.094, 3.531, 13.92], [9.726, 4.564, 15.971], [5.407, 5.903, 18.417], [6.167, 8.674, 13.037], [3.966, 4.09, 13.275], [5.742, 7.379, 16.463], [6.539, 2.823, 16.37], [1.39, 7.683, 12.367], [6.722, 5.929, 16.242], [4.666, 7.863, 13.284], [10.394, 5.804, 13.986], [6.552, 8.926, 16.288], [2.735, 0.836, 19.321], [7.821, 6.104, 14.906], [4.818, 0.686, 13.981], [3.047, 9.322, 17.827]]}, "notes_on_the_results": {"known_limit": "Where our DFT code holds a lanthanide's 4f shell in the core, it uses pslibrary's PAW files with an added f projector. That projector was set by agreement with VASP, so a repeat in VASP isn't wholly independent. "}, "run_times": ["melt and quench of 2 cells with the learned potential PET-MAD, 64 runs (164 atoms): 3,241 to 6,886 s each on 4 vCPUs (AMD EPYC, Intel Xeon).", "r²SCAN relaxation in our DFT code, 128 runs (164 atoms): 120 to 968 s each on 16 vCPUs (AMD EPYC, Intel Xeon).", "HSE06 single point in our DFT code, 4 runs (164 atoms): 566 to 756 s each on 16 vCPUs (AMD EPYC, Intel Xeon)."]}